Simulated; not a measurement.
{"material": "amorphous Ta₉₅Ge₅ oxide", "nominal_atomic_percent": {"Ge": 1.44, "O": 71.22, "Ta": 27.34}, "how_its_cells_were_made": "The learned potential PET-MAD-S 1.6 cooled 6 melts of about 100 atoms (starting temperature 3900 to 4400 K) at 87 to 97 K/ps, with its pressure corrected to DFT's, to 45% of their starting temperature, and then to 300 K in a few ps. VASP, in r²SCAN+rVV10 without spin, then relaxed each glass's atoms and volume at 0 K. Springs kept the hot anions from pairing. So fast a quench leaves more disorder than a real glass has, and the composition may really crystallise or unmix.", "cell": "Number 4 of 6. One cell's values scatter about the glass's.", "atoms_in_the_cell": {"Ge": 2, "O": 69, "Ta": 26}, "structure": {"method": "A learned potential's quench, last relaxed in r²SCAN+rVV10 by our DFT code.", "cubic_cell_side_angstrom": 11.121, "positions_angstrom": {"Ge": [[0.69, 5.38, 9.16], [7.46, 7.91, 0.13]], "O": [[4.15, 9.32, 1.96], [6.33, 5.81, 6.24], [3.8, 1.27, 10.78], [0.62, 2.49, 4.92], [7.95, 8.69, 1.63], [3.22, 9.14, 10.28], [10.17, 2.78, 10.41], [1.67, 2.85, 9.9], [8.97, 2.2, 7.04], [10.03, 1.65, 1.92], [2.32, 5.55, 8.58], [6.43, 10.81, 3.67], [10.22, 0.72, 9.13], [1.65, 9.56, 7.98], [5.9, 8.3, 4.43], [4.0, 10.07, 4.67], [2.1, 5.44, 2.33], [6.36, 2.88, 7.01], [8.18, 8.83, 9.99], [0.21, 1.03, 6.98], [10.23, 7.31, 1.07], [4.67, 7.03, 8.04], [4.23, 3.64, 9.0], [3.8, 0.63, 7.93], [5.94, 0.21, 6.09], [1.57, 0.76, 2.97], [2.02, 2.46, 7.44], [1.54, 5.01, 5.57], [0.09, 6.93, 3.33], [0.64, 5.33, 10.91], [8.0, 6.24, 0.13], [4.88, 4.98, 4.03], [7.41, 4.16, 4.48], [1.72, 0.04, 0.53], [8.62, 0.34, 11.12], [10.99, 4.09, 8.28], [10.54, 0.06, 4.48], [1.34, 2.7, 1.45], [3.99, 4.05, 6.29], [4.13, 0.91, 2.59], [6.73, 8.8, 6.7], [7.5, 0.23, 8.61], [10.75, 9.47, 2.62], [8.69, 8.86, 4.34], [8.35, 0.25, 5.7], [9.45, 2.64, 4.15], [8.6, 6.34, 3.06], [11.0, 6.89, 8.76], [5.99, 5.23, 9.79], [2.06, 8.69, 3.61], [5.67, 4.94, 1.47], [9.83, 5.26, 5.16], [5.5, 2.39, 4.52], [3.79, 7.32, 5.37], [1.52, 10.32, 5.57], [3.71, 6.2, 10.85], [1.86, 7.79, 0.86], [7.32, 2.89, 10.72], [11.02, 9.4, 9.92], [9.6, 9.54, 7.75], [5.73, 8.0, 0.0], [4.12, 6.91, 2.34], [3.8, 3.28, 1.3], [10.81, 4.33, 2.76], [0.14, 7.72, 6.18], [2.87, 3.42, 3.72], [1.63, 0.62, 9.04], [8.36, 3.82, 1.66], [3.14, 1.31, 5.48]], "Ta": [[1.63, 10.14, 10.15], [0.78, 6.4, 1.34], [6.92, 4.68, 0.19], [5.46, 7.41, 6.32], [0.22, 2.27, 8.8], [10.0, 1.49, 5.57], [7.25, 1.24, 7.05], [0.94, 10.29, 3.72], [2.9, 1.58, 1.35], [8.98, 10.48, 9.46], [8.91, 2.16, 0.43], [3.93, 8.39, 3.73], [4.16, 5.59, 9.18], [2.11, 0.35, 6.93], [4.86, 0.62, 4.32], [2.47, 3.28, 5.52], [3.94, 8.04, 0.61], [3.9, 4.8, 2.47], [3.3, 2.05, 9.14], [9.41, 8.08, 2.62], [8.88, 4.53, 3.43], [0.23, 2.51, 2.93], [0.23, 6.21, 5.05], [7.2, 9.73, 5.04], [0.02, 8.55, 7.91], [5.79, 4.03, 5.48]]}}, "density": {"method": "The volume that VASP's r²SCAN+rVV10 gave after the learned potential's quench.", "known_error": "It was 4% from the measured density (root mean square) in 45 oxide glasses and dense films.", "g_per_cm3": 7.19}, "thermal_conductivity": {"method": "Calculated by the harmonic theory of Allen and Feldman, in r²SCAN+rVV10 without spin, by our plane-wave PAW DFT code. That relaxed the cell's atoms again at its volume, to 0.003 eV/Å, and found its force constants by perturbation theory, at 500 eV and Γ. They were interpolated to 4×4×4 wavevectors, with the long-ranged forces of the Born charges. A mode's diffusivity sums its couplings to the others by the heat flux, and we gave that sum's delta function a Gaussian's standard deviation of 1.2 meV, which is four spacings of the lower half of the modes. The modes have Bose–Einstein statistics, and the structure is frozen at every temperature. Anharmonicity, the long free paths of sound waves, any electrons' heat and a film's interfaces are left out.", "known_error": "It usually reads low, and it failed its check on films. For about 55 bulk oxide glasses at room temperature, it gave a median 0.8 of the measured value, and 0.65 to 1.1 for eight in ten. About a quarter of those were measured as diffusivities, which we multiplied by our own heat capacities. For 19 oxide and nitride films the median was 0.8 too, but that range was 0.5 to 1.6, and it predicted the changes between one laboratory's films no better than assuming none. In–Zn and In–Ga–Zn oxides read 0.45 to 0.75, and no oxide of Hf or Zr could be checked. Other temperatures are nearly unchecked, and the cold values can be much lower still, as Si₃N₄'s was at 100 K.", "at_300_k_w_per_m_k": 0.6, "along_x_y_and_z_at_300_k_w_per_m_k": [0.605, 0.652, 0.544], "by_temperature_w_per_m_k": {"100 K": 0.32, "150 K": 0.425, "200 K": 0.501, "250 K": 0.558, "300 K": 0.6, "400 K": 0.657, "500 K": 0.691, "600 K": 0.712}}, "dielectric_response": {"method": "Perturbation theory in r²SCAN+rVV10 by our DFT code, on a shifted 2×2×2 mesh, with the ions' part from the harmonic modes at Γ. One soft mode can dominate that part in a cell.", "known_error": "These weren't themselves checked against measurements. In 356 oxide cells both constants were a median 2% above those of a method in VASP, whose static constant erred by about 25% against measured oxides. That one was 1.6 to 1.8 times too high for five of nine films with much La or Zr, and only 0.4 to 0.6 of the four highest measured constants, those of Nb₂O₅, SrTa₂O₆, LaLuO₃ and a bismuth borate.", "electronic_dielectric_constant": 4.09, "static_dielectric_constant": 17.2, "mean_born_charges_e": {"Ge": 4.33, "O": -2.41, "Ta": 6.06}}, "run_times": ["r²SCAN+rVV10 relaxation, perturbation theory with a field and Allen–Feldman sums in our DFT code (97 atoms): 632 s on 16 vCPUs (AMD EPYC)."]}